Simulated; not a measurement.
{"formula": "Mg6HfS8", "space_group": "Fm-3m", "property": "Seebeck coefficient against doping and temperature", "of": {"carriers": "holes"}, "method": {"name": "Boltzmann equation at a constant relaxation time, on r²SCAN's bands with spin–orbit coupling", "program": "The DFT code and BoltzTraP2 26.3.1", "known_error": "In our only tests with gaps over 1 eV in r²SCAN, on three oxides and TiCoSb, whose gaps reach 2.2 eV, it fell short of all 14 measured coefficients, typically by a third."}, "notes": ["BoltzTraP2 interpolated the bands from 69 k-points that symmetry leaves distinct, and misses further points near the edges by about 1 meV.", "Each mass is that of one parabolic band with as many holes and the same conductivity or Seebeck coefficient.", "While one sign of carrier conducts, the coefficient depends on how the relaxation time changes with energy, and not on its length. The second set of values has scattering in proportion to the density of states, which in doped crystals missed measurements by more, nearly always falling short, and sometimes had the wrong sign.", "Doping only moves the Fermi level in the static crystal's bands, which is crude at 10²¹ per cm³. Phonon drag and polarons are left out, and whether the crystal can be so doped or so heated isn't calculated.", "The remaining notes are on the crystal's structure and ground state.", "The gap in r²SCAN is typically 20 to 30% too narrow, by our tests."], "values": {"net_doping_per_cm3": [1e+18, 1e+19, 1e+20, 1e+21], "seebeck_coefficient_microvolt_per_K": {"300 K": [621, 424, 232, 87], "600 K": [720, 522, 326, 149], "900 K": [770, 572, 375, 185]}, "seebeck_coefficient_with_scattering_by_density_of_states_microvolt_per_K": {"300 K": [564, 367, 181, 47], "600 K": [659, 461, 267, 101], "900 K": [717, 519, 323, 145]}, "conductivity_over_relaxation_time_1e18_per_ohm_m_s": {"300 K": [0.019, 0.19, 1.9, 18], "600 K": [0.018, 0.18, 1.8, 18], "900 K": [0.017, 0.17, 1.7, 17]}, "fermi_level_below_the_valence_band_top_eV": {"300 K": [-0.12, -0.06, 0.01, 0.12], "600 K": [-0.3, -0.18, -0.06, 0.1], "900 K": [-0.5, -0.32, -0.14, 0.07]}, "conductivity_mass_in_electron_masses": {"300 K": [1.5, 1.5, 1.5, 1.5], "600 K": [1.5, 1.5, 1.5, 1.6], "900 K": [1.6, 1.6, 1.6, 1.7]}, "seebeck_mass_in_electron_masses": {"300 K": [2.7, 2.7, 2.7, 3.1], "600 K": [2.9, 2.9, 2.9, 3.0], "900 K": [2.8, 2.8, 2.8, 2.8]}, "highest_power_factor_over_relaxation_time_1e10_W_per_m_K2_s": {"300 K": 14, "600 K": 39, "900 K": 57}, "doping_at_that_power_factor_per_cm3": {"300 K": 1e+21, "600 K": 1e+21, "900 K": 1e+21}, "seebeck_coefficient_at_that_power_factor_microvolt_per_K": {"300 K": 87, "600 K": 149, "900 K": 185}, "with_a_coefficient_of_at_least_100_microvolt_per_K": {"highest_power_factor_over_relaxation_time_1e10_W_per_m_K2_s": {"300 K": 14}, "doping_at_that_power_factor_per_cm3": {"300 K": 7e+20}, "seebeck_coefficient_at_that_power_factor_microvolt_per_K": {"300 K": 101}}, "gap_of_these_bands_eV": 2.71}, "structure": {"cell": {"a": 10.428}, "sites": [["Mg", "24d", 0, 0.25, 0.25], ["Hf", "4a", 0, 0, 0], ["S", "8c", 0.25, 0.25, 0.25], ["S", "24e", 0.2441, 0, 0]], "relaxed_in": "r²SCAN", "starting_structure": "a calculated one, made by putting other elements into a structure from the Materials Project or the Crystallography Open Database and relaxing it with the learned potential PET-OMat"}, "ground_state": {"method": "r²SCAN", "program": "dft", "energy_above_hull_meV_per_atom": 10, "magnetic_order": "none"}, "notes_on_the_results": {"notes": ["The bands have a gap of 2.71 eV, against a gap of 2.78 eV without spin–orbit coupling.", "Within 0.3 eV of their top, the valence bands have maxima at Γ (one valley, shared by 2 bands) and at Γ (one valley, 0.15 eV lower).", "The highest power factor is sought among the dopings of 10¹⁷ to 10²¹ per cm³ that give the coefficient the carriers' own sign, and leave the Fermi level within 0.5 eV of the gap. At 300, 600 and 900 K it is still rising at one of those limits. At 300 K its coefficient is under 100 μV/K in size, so the carriers' own conduction of heat would leave a poor thermoelectric."]}, "run_times": {"this_property": ["r²SCAN+SOC single point with band energies, 3 runs (15 atoms, 3×3×3 k-mesh): from 7 s (bands at 10 k-points) to 59 s (bands at 59 k-points) on 16 vCPUs, summing to 76 s.", "BoltzTraP2, band interpolation and Boltzmann transport (15 atoms, 14 bands, 69 irreducible k-points): 4 s on 4 vCPUs (Intel Xeon).", "BoltzTraP2, band interpolation and search for valleys (15 atoms, 14 bands, 69 irreducible k-points): 2 s on 4 vCPUs (Intel Xeon).", "Together these used 21 vCPU-minutes."]}}